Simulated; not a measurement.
{"formula": "BaTmCo4O7", "space_group": "P1", "property": "electric field gradients and quadrupole couplings", "method": {"name": "r²SCAN+U (U = 2.3 eV on Co)", "program": "our DFT code", "known_error": "In our tests on 74 crystals, none a known magnet or with a U, 83 quadrupole couplings lay typically 10% from the measured ones, but small ones can be far off, and in four salts with nearly degenerate d orbitals Fe's Mössbauer splittings were mostly 1.6 to 3 times too large."}, "notes": ["The gradients are for atoms at rest. Vzz is the tensor's principal value of largest size. A coupling is the size of eQVzz/h, for the isotope's tabulated quadrupole moment Q (Stone, IAEA, INDC(NDS)-0833, 2021). A site's number counts its element's sites in the structure's order.", "The gradients are those of the magnetic state, whose order, uneven filling of the orbitals or slight distortion can give a site a gradient or an asymmetry that the structure's symmetry forbids. Where it makes a site's atoms differ, the largest is given. An NQR line leaves out the hyperfine field of that order, which would split it.", "Any hyperfine field from the 4f moments of Tm is left out.", "The remaining notes are on the crystal's structure and ground state.", "Tm is calculated as trivalent, with its 4f electrons held in the core, so their moment and levels are left out. Its PAW file is pslibrary's, regenerated with an added f projector that was set by agreement with VASP.", "Tm's empty 4f level may really lie below the conduction band, and narrow the gap.", "In our tests on oxides, the gap in r²SCAN with a U missed measured ones by 0.5 eV on average, and was about as often too wide as too narrow.", "r²SCAN+U can choose the wrong magnetic order, or give one to a crystal that really has none.", "With a U, an order of the d orbitals can distort a crystal far more than it really does."], "caution": "Some of these results are doubtful; see the notes after them.", "structure": {"cell": {"a": 6.261, "b": 6.269, "c": 10.239, "alpha": 90.42, "beta": 90.29, "gamma": 119.84}, "sites": [["Ba", "1a", 0, 0, 0], ["Ba", "1a", 0.3286, 0.6712, 0.5043], ["Tm", "1a", 0.002, 0.996, 0.6235], ["Tm", "1a", 0.3235, 0.679, 0.1242], ["Co", "1a", 0.012, 0.4918, 0.8132], ["Co", "1a", 0.3229, 0.1594, 0.3143], ["Co", "1a", 0.4846, 0.9973, 0.8141], ["Co", "1a", 0.5114, 0.5213, 0.8203], ["Co", "1a", 0.6588, 0.338, 0.5615], ["Co", "1a", 0.6691, 0.3325, 0.0627], ["Co", "1a", 0.8156, 0.6837, 0.3144], ["Co", "1a", 0.8526, 0.1856, 0.3165], ["O", "1a", 0.0023, 0.4374, 0.0019], ["O", "1a", 0.1347, 0.8364, 0.2314], ["O", "1a", 0.1596, 0.8127, 0.7372], ["O", "1a", 0.1806, 0.3681, 0.269], ["O", "1a", 0.2035, 0.3433, 0.7459], ["O", "1a", 0.3263, 0.1063, 0.5], ["O", "1a", 0.4386, 0.0013, 0.0008], ["O", "1a", 0.5488, 0.5536, 0.0013], ["O", "1a", 0.6608, 0.8714, 0.2527], ["O", "1a", 0.6655, 0.3441, 0.7557], ["O", "1a", 0.6705, 0.3368, 0.2562], ["O", "1a", 0.6911, 0.8518, 0.7663], ["O", "1a", 0.7676, 0.671, 0.5018], ["O", "1a", 0.8768, 0.2136, 0.5013]], "relaxed_in": "r²SCAN+U (U = 2.3 eV on Co)", "starting_structure": "a calculated one from the Open Quantum Materials Database"}, "values": {"sites": {"Ba1": {"Vzz_1e21_V_per_m2": -7.93, "asymmetry": 0.75, "isotope": "137Ba", "quadrupole_coupling_size_MHz": 45.3, "highest_NQR_line_MHz": 24.6}, "Ba2": {"Vzz_1e21_V_per_m2": -6.71, "asymmetry": 0.81, "isotope": "137Ba", "quadrupole_coupling_size_MHz": 38.3, "highest_NQR_line_MHz": 21.1}, "Tm1": {"Vzz_1e21_V_per_m2": null}, "Tm2": {"Vzz_1e21_V_per_m2": null}, "Co1": {"Vzz_1e21_V_per_m2": 5.59, "asymmetry": 0.36, "Vzz_axis": "at 59° to its shortest bond (to O)", "isotope": "59Co", "quadrupole_coupling_size_MHz": 56.7, "highest_NQR_line_MHz": 12.0}, "Co2": {"Vzz_1e21_V_per_m2": 1.19, "asymmetry": 0.6, "Vzz_axis": "at 52° to its shortest bond (to O)", "isotope": "59Co", "quadrupole_coupling_size_MHz": 12.1, "highest_NQR_line_MHz": 2.49}, "Co3": {"Vzz_1e21_V_per_m2": 1.55, "asymmetry": 0.39, "Vzz_axis": "at 32° to its shortest bond (to O)", "isotope": "59Co", "quadrupole_coupling_size_MHz": 15.8, "highest_NQR_line_MHz": 3.33}, "Co4": {"Vzz_1e21_V_per_m2": 14.5, "asymmetry": 0.45, "Vzz_axis": "at 44° to its shortest bond (to O)", "isotope": "59Co", "quadrupole_coupling_size_MHz": 147, "highest_NQR_line_MHz": 30.9}, "Co5": {"Vzz_1e21_V_per_m2": -1.47, "asymmetry": 0.05, "Vzz_axis": "at 65° to its shortest bond (to O)", "isotope": "59Co", "quadrupole_coupling_size_MHz": 15.0, "highest_NQR_line_MHz": 3.2}, "Co6": {"Vzz_1e21_V_per_m2": 1.33, "asymmetry": 0.95, "Vzz_axis": "at 37° to its shortest bond (to O)", "isotope": "59Co", "quadrupole_coupling_size_MHz": 13.5, "highest_NQR_line_MHz": 2.61}, "Co7": {"Vzz_1e21_V_per_m2": 5.98, "asymmetry": 0.32, "Vzz_axis": "at 59° to its shortest bond (to O)", "isotope": "59Co", "quadrupole_coupling_size_MHz": 60.8, "highest_NQR_line_MHz": 12.9}, "Co8": {"Vzz_1e21_V_per_m2": 13.0, "asymmetry": 0.83, "Vzz_axis": "at 40° to its shortest bond (to O)", "isotope": "59Co", "quadrupole_coupling_size_MHz": 132, "highest_NQR_line_MHz": 26.2}, "O1": {"Vzz_1e21_V_per_m2": 2.91, "asymmetry": 0.88, "isotope": "17O", "quadrupole_coupling_size_MHz": 1.8, "highest_NQR_line_MHz": 0.485}, "O2": {"Vzz_1e21_V_per_m2": 2.5, "asymmetry": 0.93, "isotope": "17O", "quadrupole_coupling_size_MHz": 1.55, "highest_NQR_line_MHz": 0.414}, "O3": {"Vzz_1e21_V_per_m2": 2.53, "asymmetry": 0.81, "isotope": "17O", "quadrupole_coupling_size_MHz": 1.57, "highest_NQR_line_MHz": 0.428}, "O4": {"Vzz_1e21_V_per_m2": 3.0, "asymmetry": 0.53, "isotope": "17O", "quadrupole_coupling_size_MHz": 1.86, "highest_NQR_line_MHz": 0.53}, "O5": {"Vzz_1e21_V_per_m2": 3.33, "asymmetry": 0.89, "isotope": "17O", "quadrupole_coupling_size_MHz": 2.06, "highest_NQR_line_MHz": 0.556}, "O6": {"Vzz_1e21_V_per_m2": -2.95, "asymmetry": 1.0, "isotope": "17O", "quadrupole_coupling_size_MHz": 1.83, "highest_NQR_line_MHz": 0.484}, "O7": {"Vzz_1e21_V_per_m2": 2.85, "asymmetry": 0.86, "isotope": "17O", "quadrupole_coupling_size_MHz": 1.77, "highest_NQR_line_MHz": 0.478}, "O8": {"Vzz_1e21_V_per_m2": 3.2, "asymmetry": 0.84, "isotope": "17O", "quadrupole_coupling_size_MHz": 1.98, "highest_NQR_line_MHz": 0.537}, "O9": {"Vzz_1e21_V_per_m2": 3.29, "asymmetry": 0.83, "isotope": "17O", "quadrupole_coupling_size_MHz": 2.04, "highest_NQR_line_MHz": 0.554}, "O10": {"Vzz_1e21_V_per_m2": -2.06, "asymmetry": 0.91, "isotope": "17O", "quadrupole_coupling_size_MHz": 1.28, "highest_NQR_line_MHz": 0.342}, "O11": {"Vzz_1e21_V_per_m2": 1.88, "asymmetry": 0.93, "isotope": "17O", "quadrupole_coupling_size_MHz": 1.16, "highest_NQR_line_MHz": 0.311}, "O12": {"Vzz_1e21_V_per_m2": 2.85, "asymmetry": 0.23, "isotope": "17O", "quadrupole_coupling_size_MHz": 1.76, "highest_NQR_line_MHz": 0.523}, "O13": {"Vzz_1e21_V_per_m2": 2.79, "asymmetry": 0.73, "isotope": "17O", "quadrupole_coupling_size_MHz": 1.73, "highest_NQR_line_MHz": 0.478}, "O14": {"Vzz_1e21_V_per_m2": 3.19, "asymmetry": 0.51, "isotope": "17O", "quadrupole_coupling_size_MHz": 1.97, "highest_NQR_line_MHz": 0.565}}}, "ground_state": {"method": "r²SCAN+U", "program": "our DFT code", "energy_above_hull_meV_per_atom": 3, "magnetic_order_without_4f_moments": "ferrimagnetic", "kind_of_order_is_decided_in_this_method": false}, "notes_on_the_results": {"notes": ["In 10²¹ V/m², Vzz comes out as +3.55 (asymmetry 0.33) at Tm1 and −2.26 (asymmetry 0.29) at Tm2. That isn't given as a value, since the 4f electrons are frozen as a round shell, which leaves out their own gradient.", "By Löwdin's projections, Co4's d orbitals hold 7.00 electrons, and dxy + dx²−y² − (dxz + dyz)/2 − dz² is +0.61, with z along the axis of Vzz; Co7's d orbitals hold 7.27 electrons, and dxy + dx²−y² − (dxz + dyz)/2 − dz² is +0.05, with z along the axis of Vzz; Co8's d orbitals hold 7.01 electrons, and dxy + dx²−y² − (dxz + dyz)/2 − dz² is +0.58, with z along the axis of Vzz. These counts move charge from anions to cations, so they compare only between sites with like neighbours, and to about 0.03 electron. A positive imbalance makes Vzz more positive, but uneven p orbitals, which aren't counted, often outweigh it.", "Where the asymmetry is near 1, Vzz's sign and axis say little.", "The remaining notes are on the crystal's structure and ground state.", "The crystal's relaxation began in space group Cc with 26 atoms in the primitive cell, and didn't keep that symmetry.", "The magnetic order is undecided, since the lowest states are too close to rank with confidence. Its opposed Co moments are equal, as in an antiferromagnet, and it counts as ferrimagnetic only because no symmetry relates their sites.", "The electrons with a U may settle in several states, and this is the lowest that a search found in this cell."]}, "run_times": {"this_property": ["Our DFT code, r²SCAN+U single point with electric field gradients (26 atoms, 120 k-points, spin-polarised): 3.0 min on 16 vCPUs (AMD EPYC).", "Our DFT code, r²SCAN+U single point (26 atoms, 120 k-points, spin-polarised): 4.2 min on 16 vCPUs (AMD EPYC).", "Together these used 1.9 vCPU-hours."]}}